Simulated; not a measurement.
{"formula": "K5NaBr6", "space_group": "C2/m", "property": "relaxed structure and formation energy", "method": {"name": "r²SCAN+rVV10", "program": "dft"}, "notes": ["A learned potential took the relaxation's first steps, and DFT finished it. No distortion of lower symmetry was looked for, except any that an order of spins or orbitals brings, so the crystal may be unstable against one.", "The hull is built from a list of measured and predicted phases of these elements, in the same method. Most of those were relaxed by a learned potential and then loosely by DFT, which in a few left the potential's cell as it was.", "A label such as K1 counts that element's sites, in the structure's order.", "The formation energy is relative to bcc K, bcc Na and solid Br₂.", "Our list of phases has no other structure of this formula, so none was compared.", "The gap of a halide in r²SCAN+rVV10 is typically 25 to 35% too narrow, by our tests."], "values": {"formation_energy_eV_per_atom": -1.939, "energy_above_hull_meV_per_atom": 11, "cohesive_energy_eV_per_atom": 3.16, "band_gap_eV": 4.97, "gap_is_direct": true, "least_direct_gap_eV": 4.97, "density_g_per_cm3": 2.89, "volume_Å3_per_atom": 33.37, "magnetic_order": "none", "dimensions_of_bonding": 3, "is_polar": false, "nearest_neighbours_Å": {"Na–Br": 3.08, "K–Br": 3.22}, "neighbours": {"K1": "6 Br (4 at 3.22 and 2 at 3.37 Å) [KBr₆ octahedron, angles 85 to 95°]", "K2": "6 Br (2 at 3.22, 2 at 3.24 and 2 at 3.32 Å) [KBr₆ octahedron, angles 84 to 93°]", "K3": "6 Br (4 at 3.23 and 2 at 3.24 Å) [KBr₆ octahedron, angles 85 to 93°]", "Na": "6 Br at 3.08 Å [NaBr₆ octahedron]", "Br1": "1 Na at 3.08 Å and 5 K (2 at 3.23, 2 at 3.24 and 1 at 3.37 Å)", "Br2": "1 Na at 3.08 Å and 5 K at 3.22 to 3.32 Å"}, "lowest_mixture_of_other_formulas": [{"formula": "KBr", "space_group": "Fm-3m", "share_of_atoms": 0.833, "formation_energy_eV_per_atom": -1.979, "structure_is_from": "the Materials Project"}, {"formula": "NaBr", "space_group": "Fm-3m", "share_of_atoms": 0.167, "formation_energy_eV_per_atom": -1.8, "structure_is_from": "the Materials Project"}], "energy_above_that_mixture_meV_per_atom": 11}, "structure": {"cell": {"a": 7.892, "b": 13.662, "c": 7.883, "beta": 109.54}, "sites": [["K", "2a", 0, 0, 0], ["K", "4g", 0, 0.3297, 0], ["K", "4h", 0, 0.1659, 0.5], ["Na", "2d", 0, 0.5, 0.5], ["Br", "4i", 0.2637, 0, 0.7411], ["Br", "8j", 0.2388, 0.341, 0.7402]], "relaxed_in": "r²SCAN+rVV10", "before_relaxation": {"source": "a calculated one from the Alexandria database", "space_group": "C2/m", "cell": {"a": 8.066, "b": 13.982, "c": 8.06, "beta": 109.55}, "sites": [["K", "2a", 0, 0, 0], ["K", "4g", 0, 0.3313, 0], ["K", "4h", 0, 0.1669, 0.5], ["Na", "2d", 0, 0.5, 0.5], ["Br", "4i", 0.2625, 0, 0.7393], ["Br", "8j", 0.24, 0.3407, 0.7418]]}}, "notes_on_the_results": {"notes": ["The relaxed crystal is itself among the listed phases, one from Alexandria.", "No moments survive from a start with parallel spins.", "The band gap is direct, at Γ."], "on_the_method": {"known_error": "On compounds with a large volume per atom in our tests, it missed measured formation enthalpies by 0.06 eV per atom and volumes by 1.7% on average. Its competing phases and elements may have used any of our builds. Put on one zero, their energies agreed within 0.13 meV per atom in nine of ten, but about one magnetic run in fifty ended in another state."}}, "run_times": {"relaxation_and_ground_state": ["The learned potential PET-MAD, first guess at the structure, which DFT may not use (12 atoms): 12 s on 4 vCPUs (AMD EPYC).", "r²SCAN+rVV10 single point (12 atoms, 3×3×3 k-mesh, spin-polarised): 18 s on 4 vCPUs (Intel Xeon).", "r²SCAN+rVV10 single point (12 atoms, 96 k-points): 12 s on 16 vCPUs (Intel Xeon).", "r²SCAN+rVV10 relaxation (12 atoms, 3×3×3 k-mesh, 4 steps): 9 s on 16 vCPUs (Intel Xeon).", "r²SCAN+rVV10 single point with band energies (12 atoms, 3×3×3 k-mesh, bands at 80 k-points): 26 s on 16 vCPUs (Intel Xeon).", "r²SCAN+rVV10 single point with band energies (12 atoms, 3×3×3 k-mesh, bands at 5 k-points): 15 s on 4 vCPUs (Intel Xeon).", "Together these used 16 vCPU-minutes."]}}